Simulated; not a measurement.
{"formula": "Sc2S", "space_group": "P4/nmm", "property": "surface energy and work function", "of": {"face": "(1 1 0)", "termination": "Sc2S, with Sc2S at 2.58 Å beneath it as cut"}, "method": {"name": "r²SCAN on a slab", "program": "dft", "known_error": "In our r²SCAN tests on four faces of Fe and Ni, work functions were 0.25 to 1.0 eV too low, and Fe's mean surface energy matched measurement; other magnets' are untested."}, "notes": ["The slab was started in the crystal's magnetic order, and no other was tried at the face.", "The surface stress is rough: in our test on one face of a metal, it went from 0.8 to 1.9 N/m with the mesh and the thickness.", "The cut breaks 29.2 Sc–Sc (3.14 to 3.65 Å) and 8.4 Sc–S (2.59 Å) bonds per nm², for the two new faces together.", "The slab is bare and stoichiometric. A learned potential (PET-OMat) chose its cut and starting positions, from which r²SCAN relaxed it. A reconstruction may have been missed, and no other thickness was tried."], "caution": "The crystal's structure or ground state is in some doubt; see the notes after the results.", "values": {"surface_energy_J_per_m2": 0.9, "work_function_eV": 3.12, "tensile_surface_stress_averaged_over_directions_N_per_m": 0.9, "outer_atoms_move_out_from_slab_middle_A": {"Sc": {"least": -0.26, "greatest": -0.15}, "S": 0.19}}, "structure": {"origin_choice": 2, "cell": {"a": 3.65, "c": 9.279}, "sites": [["Sc", "2c", 0.25, 0.25, 0.0963], ["Sc", "2c", 0.25, 0.25, 0.6456], ["S", "2c", 0.25, 0.25, 0.3696]], "relaxed_in": "r²SCAN", "starting_structure": "a calculated one from the Open Quantum Materials Database", "slab": {"atoms": 30, "thickness_A": 12.9, "surface_cell": {"a": 5.16, "b": 9.28, "gamma": 90.0}}}, "ground_state": {"method": "r²SCAN", "program": "dft", "energy_above_hull_meV_per_atom": 21, "magnetic_order": "ferromagnetic"}, "notes_on_the_results": {"notes": ["The remaining notes are on the crystal's structure and ground state.", "Learned potentials relaxed some other structures of this formula and put them higher, and DFT didn't calculate them, so one may still be lower.", "DFT often gives a metal weak moments that the real one lacks, so this one's may not be real."]}, "run_times": {"this_property": ["The learned potential PET-OMat, first guess at the structure, which DFT may not use (6 atoms): 8 s on 4 vCPUs (AMD EPYC).", "The learned potential PET-OMat, screening and relaxations of candidate slabs, 3 runs (at most 96 atoms): from 33 s (1 face) to 2.2 min (14 faces) on 16 vCPUs (AMD EPYC), summing to 3.9 min.", "r²SCAN relaxation in a fixed cell (12 atoms, 100 k-points, spin-polarised, cell with vacuum, 4 steps): 72 s on 4 vCPUs (Intel Xeon 6975P-C).", "r²SCAN relaxation in a fixed cell, 3 runs (spin-polarised, cell with vacuum, 5 steps): from 94 s (18 atoms, 40 k-points) to 6.2 min (36 atoms, 20 k-points) on 16 vCPUs (Intel Xeon), summing to 10 min.", "r²SCAN single point, 2 runs (spin-polarised): 3.5 min (6 atoms, 1,716 k-points) and 3.7 min (12 atoms, 225 k-points, cell with vacuum) on 4 vCPUs.", "r²SCAN single point, 5 runs (spin-polarised): from 20 s (6 atoms, 1,620 k-points) to 5.8 min (36 atoms, 45 k-points, cell with vacuum) on 16 vCPUs, summing to 10 min.", "r²SCAN single point (6 atoms, 1,575 k-points, spin-polarised): 25 s on 4 vCPUs (Intel Xeon 6975P-C).", "Together these used 7.0 vCPU-hours.", "These runs were for 4 cuts of its faces together."]}}